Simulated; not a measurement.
{"formula": "Mn3B7O13F", "space_group": "R3c", "property": "electronic permittivity and Born charges", "method": {"name": "HSE06 perturbation theory, with the ions held, on the structure from r²SCAN+U (U = 1.7 eV on Mn), in its magnetic order and averaged over that order's domains", "program": "dft", "known_error": "In our tests of HSE06 on 15 magnetic insulators, beside four in which it gave no value or didn't finish, the electronic permittivity was typically 6% from the measured one, and no crystal's mean error was much over 10%, except in two compounds of Eu, whose values were 20 and 51% too high."}, "notes": ["The indices and the reflectance, at normal incidence, hold well below the gap and above the vibrations, and the polarisability is by Clausius and Mossotti's relation. A single permittivity is a mean over directions, and the single index and the reflectance follow from the mean electronic permittivity. The principal indices are listed lowest first, and the birefringence is their spread.", "Tensors have x along a and y in the plane of a and b, and a Born tensor is that of the atom at its site's listed position, with a row for each direction of the field. An element's sites are numbered in the structure's order.", "The structure's stability wasn't tested in HSE06.", "The remaining notes are on the crystal's structure and ground state.", "In our tests on oxides of divalent Mn or Ni, the gap in r²SCAN with a U was mostly too narrow, by up to 1.8 eV.", "r²SCAN+U can choose the wrong magnetic order, or give one to a crystal that really has none."], "caution": "The crystal's structure or ground state is in some doubt; see the notes after the results.", "structure": {"cell": {"a": 8.627, "c": 21.393}, "sites": [["Mn", "18b", 0.0559, 0.527, 0], ["B", "6a", 0, 0, 0.112], ["B", "18b", 0.0057, 0.4995, 0.2595], ["B", "18b", 0.0996, 0.2028, 0.4809], ["O", "6a", 0, 0, 0.4966], ["O", "18b", 0.0008, 0.1588, 0.6145], ["O", "18b", 0.0242, 0.2274, 0.9239], ["O", "18b", 0.0265, 0.4462, 0.6977], ["O", "18b", 0.0729, 0.3771, 0.1379], ["F", "6a", 0, 0, 0.3026]], "relaxed_in": "r²SCAN+U (U = 1.7 eV on Mn)", "starting_structure": "a guess, made by putting other elements into another crystal's structure, and relaxing or resizing it with learned potentials"}, "values": {"electronic_permittivity": 2.77, "refractive_index": 1.66, "principal_refractive_indices": [1.636, 1.677, 1.677], "birefringence": 0.04, "reflectance_below_the_gap": 0.062, "electronic_polarisability_Å3_per_formula_unit": 20.3, "electronic_permittivity_tensor": [[2.81, 0, 0], [0, 2.81, 0], [0, 0, 2.68]], "born_charges_e": [{"site": "Mn", "mean": 2.33, "tensor": [[2.3, -0.21, 0.39], [-0.23, 2.55, 0.24], [0.42, 0.26, 2.14]]}, {"site": "B1", "mean": 2.29, "tensor": [[2.79, -0.11, 0], [0.11, 2.79, 0], [0, 0, 1.28]]}, {"site": "B2", "mean": 2.44, "tensor": [[2.56, 0.09, -0.13], [0.18, 2.28, 0.01], [-0.1, -0.16, 2.47]]}, {"site": "B3", "mean": 2.42, "tensor": [[2.38, -0.03, -0.14], [0.01, 2.53, 0.18], [0.04, 0.14, 2.36]]}, {"site": "O1", "mean": -1.84, "tensor": [[-2.11, -0.03, 0], [0.03, -2.11, 0], [0, 0, -1.29]]}, {"site": "O2", "mean": -1.71, "tensor": [[-1.58, 0.11, 0.36], [0.15, -2.5, 0.11], [0.39, 0.02, -1.05]]}, {"site": "O3", "mean": -1.74, "tensor": [[-2.12, -0.17, -0.28], [-0.14, -1.15, 0.14], [-0.27, 0.09, -1.95]]}, {"site": "O4", "mean": -1.76, "tensor": [[-1.29, -0.29, 0.43], [-0.26, -1.69, 0.09], [0.42, 0.07, -2.29]]}, {"site": "O5", "mean": -1.72, "tensor": [[-1.68, 0.12, 0.55], [0.13, -2.07, -0.26], [0.59, -0.23, -1.42]]}, {"site": "F", "mean": -1.22, "tensor": [[-1.45, 0, 0], [0, -1.45, 0], [0, 0, -0.77]]}]}, "ground_state": {"method": "r²SCAN+U", "program": "dft", "energy_above_hull_meV_per_atom": 0, "magnetic_order": "antiferromagnetic", "kind_of_order_is_decided_in_this_method": false}, "notes_on_the_results": {"notes": ["The remaining notes are on the crystal's structure and ground state.", "The magnetic order is undecided, since the lowest states are too close to rank with confidence.", "The gap depends on the order: in r²SCAN+U and on the same k-points, another state, with a net moment of 5.0 μB per formula unit, has a gap that is 0.14 eV narrower."]}, "run_times": {"this_property": ["HSE06 single point (48 atoms, 9 k-points, spin-polarised): 73 s on 16 vCPUs (Intel Xeon).", "HSE06 DFPT permittivity and Born charges with their ground state (48 atoms, 9 k-points, further k-points of its own for the field's response, spin-polarised): 25 min on 32 vCPUs (Intel Xeon).", "Together these used 13 vCPU-hours."]}}